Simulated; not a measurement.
{"material": "BiYO₃/LaLuO₃ on BiYO₃(001)", "family": "junctions of perovskite oxides", "design": {"substrate": "BiYO3", "face": "001", "first": "BiYO3", "second": "LaLuO3"}, "junction": "BiYO₃/LaLuO₃ on BiYO₃(001)", "structure": "perovskite", "substrate": "BiYO₃", "face": "(001)", "method": {"program": "dft", "version": "0.2.0 for most permittivities and relaxations of superlattices", "settings": "PAW at 520 eV. Each layer is relaxed in r²SCAN as a strained bulk crystal. Its band edges are those of a dielectric-dependent hybrid, which is PBE0 with its share of exact exchange set once to the inverse of the layer's electronic permittivity in r²SCAN. r²SCAN adds the shifts from a finer k-mesh and from spin–orbit coupling. The potentials at the atoms of an r²SCAN superlattice line up the two layers, whose middles are held while the interfaces relax, and the barriers are the mean of its two interfaces'."}, "check_against_measurements": {"summary": "The barrier for holes was compared with five measured junctions (Schafranek et al., 2011; Treske et al., 2015; Baniecki et al., 2017; Kim et al., 2019; Hoffmann et al., 2026), which are too few for a verdict. Two of the five are photoemission values that their authors think 0.3 and 0.4 eV too small, and two more junctions were left out since laboratories disagree. Its mean error was 0.58 eV in a value, more than the measured values' mean size of 0.34 eV, and 0.43 eV in a change between two junctions, which beats predicting no change (0.73 eV) only through one of the five. Two barriers calculated as 1.1 eV were measured as 0.16 and 0.30 eV, and one calculated as −0.54 eV as 0.15 eV. HSE06, which hadn't been chosen beforehand, did better on the same five, with 0.37 eV in a value and 0.16 eV in a change. The barrier for electrons did worse than predicting no change, with a mean error of 1.2 eV on six junctions, whose values were derived from valence offsets and gaps, or from tunnelling fits that their authors call underestimates (Kim et al., 2017 and 2019; Cho et al., 2021). Alloys and the gaps are unchecked.", "properties": {"barrier for holes": {"bar": "missed, with too few cases, an error in a change of 0.43 eV, against a bar of 0.35 and 0.73 for predicting no change, and an error in a value of 0.58 eV, against a bar of 0.17", "least_change_taken_as_resolved": "0.75 eV"}}, "failed": {"barrier for electrons": "an error in a change of 0.83 eV, against a bar of 0.13 and 0.27 for predicting no change"}}, "warnings": "An alloy is one small ordered cell, the interfaces are undoped, and the atoms don't vibrate. Whether a layer could be grown, or would relax its strain, separate or take another structure, is untested. Each bulk layer keeps a centre of inversion, so a ferroelectric is calculated unpolarised. The superlattice's free planes can polarise. In five junctions with a titanate, barring their moves in the plane changed the r²SCAN line-up by up to 0.05 eV. Relaxed in the DFT code's r²SCAN, eleven alloys' lattice constants lay from 0.1% below to 0.8% above the interpolated ones, so an alloy's strains can be out by that much. Two B cations in equal amounts are in rock-salt order, whose gap may be far from a random alloy's. The layers share an AO plane at one interface and a BO₂ plane at the other, and the barriers are the mean of the two. Those planes leave no charge even where the cations' valences differ, so any electron gas is left out.", "definitions": "The barrier for electrons is the second layer's conduction edge less the first's, and that for holes is the first's valence edge less the second's. Of the four methods, the last is the result, and the only one that the check against measurements speaks of. The substrate only sets the lattice in the plane. Strain is positive under tension, against a lattice that in an alloy is interpolated linearly between calculated ones.", "barriers_from_the_first_layer_into_the_second_eV": {"r²SCAN": {"electrons": 1.216, "holes": 0.13}, "HSE06": {"electrons": 1.727, "holes": 0.635}, "dielectric-dependent hybrid": {"electrons": 1.808, "holes": 0.769}, "that hybrid with spin–orbit coupling": {"electrons": 2.298, "holes": 0.56}}, "calculated_alignment": "straddling (type I)", "layers": [{"material": "BiYO₃", "is_an_ordered_model_of_an_alloy": false, "strains_along_the_cell_vectors_in_the_plane_percent": [0.0, 0.0], "principal_strains_in_the_plane_percent": [0.0, 0.0], "strain_along_the_growth_percent": -0.56, "mean_bonds_A": {"Y–O": 2.284}, "mean_B_O_B_angles_degrees": {"in the plane": 135.8, "across the plane": 132.1}, "electronic_permittivity_r2scan": 5.23, "share_of_exact_exchange": 0.191, "orbitals_of_the_edges_r2scan": {"valence": {"O 2p": 0.783, "Bi 6s": 0.19, "Bi 6p": 0.022}, "conduction": {"O 2s": 0.142, "O 2p": 0.146, "Y 4s": 0.007, "Y 5s": 0.038, "Y 4d": 0.146, "Bi 6p": 0.52}}, "gap_eV": {"r²SCAN": 3.204, "HSE06": 3.79, "dielectric-dependent hybrid": 4.094, "that hybrid with spin–orbit coupling": 3.64}, "structure_before_relaxing_A": {"symbols": ["O", "O", "O", "O", "O", "O", "O", "O", "O", "O", "O", "O", "Y", "Y", "Y", "Y", "Bi", "Bi", "Bi", "Bi"], "cell": [[5.971, 0.0, 0.0], [0.0, 5.971, 0.0], [0.0, 0.0, 8.444]], "positions": [[1.343475, 1.642025, -0.211107], [4.328975, 1.343475, 0.211107], [1.642025, 4.627525, -0.211107], [4.627525, 4.328975, 0.211107], [0.29854, 0.0, 2.111], [2.68696, 2.9855, 2.111], [1.343475, 1.642025, 4.433107], [4.328975, 1.343475, 4.010893], [1.642025, 4.627525, 4.433107], [4.627525, 4.328975, 4.010893], [-0.29854, 0.0, 6.333], [3.28404, 2.9855, 6.333], [0.0, 0.0, 0.0], [2.9855, 2.9855, 0.0], [0.0, 0.0, 4.222], [2.9855, 2.9855, 4.222], [2.9855, 0.0, 2.111], [0.0, 2.9855, 2.111], [2.9855, 0.0, 6.333], [0.0, 2.9855, 6.333]]}, "structure_after_relaxing_A": {"symbols": ["O", "O", "O", "O", "O", "O", "O", "O", "O", "O", "O", "O", "Y", "Y", "Y", "Y", "Bi", "Bi", "Bi", "Bi"], "cell": [[5.971, 0.0, 0.0], [0.0, 5.971, 0.0], [0.0, 0.0, 8.396431]], "positions": [[1.019842, 1.92254, 7.825036], [4.005342, 1.06296, 0.571394], [1.965658, 4.90804, 7.825036], [4.951158, 4.04846, 0.571394], [0.890955, 0.273739, 2.099108], [2.094545, 3.259239, 2.099108], [1.019842, 1.92254, 4.76961], [4.005342, 1.06296, 3.626821], [1.965658, 4.90804, 4.76961], [4.951158, 4.04846, 3.626821], [5.080045, -0.273739, 6.297323], [3.876455, 2.711761, 6.297323], [0.0, -0.0, -0.0], [2.9855, 2.9855, -0.0], [0.0, -0.0, 4.198215], [2.9855, 2.9855, 4.198215], [3.038059, -0.188016, 2.099108], [-0.052559, 2.797484, 2.099108], [2.932941, 0.188016, 6.297323], [0.052559, 3.173516, 6.297323]]}}, {"material": "LaLuO₃", "is_an_ordered_model_of_an_alloy": false, "strains_along_the_cell_vectors_in_the_plane_percent": [0.95, 0.95], "principal_strains_in_the_plane_percent": [0.95, 0.95], "strain_along_the_growth_percent": -0.79, "mean_bonds_A": {"Lu–O": 2.22}, "warning": "The spin–orbit shift of a valence edge with Lu 4f in it is r²SCAN's, and is too large. In LaLuO₃ the DFT code gives 0.21 eV in r²SCAN, and 0.04 eV in the hybrid itself.", "mean_B_O_B_angles_degrees": {"in the plane": 143.7, "across the plane": 138.7}, "electronic_permittivity_r2scan": 4.36, "share_of_exact_exchange": 0.229, "orbitals_of_the_edges_r2scan": {"valence": {"O 2p": 0.753, "Lu 5p": 0.006, "Lu 4f": 0.235}, "conduction": {"O 2p": 0.016, "Lu 5d": 0.304, "La 5d": 0.127, "La 4f": 0.553}}, "gap_eV": {"r²SCAN": 4.55, "HSE06": 6.152, "dielectric-dependent hybrid": 6.671, "that hybrid with spin–orbit coupling": 6.497}, "structure_before_relaxing_A": {"symbols": ["O", "O", "O", "O", "O", "O", "O", "O", "O", "O", "O", "O", "Lu", "Lu", "Lu", "Lu", "La", "La", "La", "La"], "cell": [[5.971, 0.0, 0.0], [0.0, 5.971, 0.0], [0.0, 0.0, 8.31784]], "positions": [[1.343475, 1.642025, -0.207948], [4.328975, 1.343475, 0.207948], [1.642025, 4.627525, -0.207948], [4.627525, 4.328975, 0.207948], [0.298547, 0.0, 2.07946], [2.686953, 2.9855, 2.07946], [1.343475, 1.642025, 4.366868], [4.328975, 1.343475, 3.950972], [1.642025, 4.627525, 4.366868], [4.627525, 4.328975, 3.950972], [-0.298547, 0.0, 6.23838], [3.284047, 2.9855, 6.23838], [0.0, 0.0, 0.0], [2.9855, 2.9855, 0.0], [0.0, 0.0, 4.15892], [2.9855, 2.9855, 4.15892], [2.9855, 0.0, 2.07946], [0.0, 2.9855, 2.07946], [2.9855, 0.0, 6.23838], [0.0, 2.9855, 6.23838]]}, "structure_after_relaxing_A": {"symbols": ["O", "O", "O", "O", "O", "O", "O", "O", "O", "O", "O", "O", "Lu", "Lu", "Lu", "Lu", "La", "La", "La", "La"], "cell": [[5.971, 0.0, 0.0], [0.0, 5.971, 0.0], [0.0, 0.0, 8.298943]], "positions": [[1.169244, 1.822919, 7.782872], [4.154744, 1.162581, 0.51607], [1.816256, 4.808419, 7.782872], [4.801756, 4.148081, 0.51607], [0.720239, 0.303647, 2.074736], [2.265261, 3.289147, 2.074736], [1.169244, 1.822919, 4.665542], [4.154744, 1.162581, 3.633401], [1.816256, 4.808419, 4.665542], [4.801756, 4.148081, 3.633401], [5.250761, -0.303647, 6.224207], [3.705739, 2.681853, 6.224207], [0.0, 0.0, -0.0], [2.9855, 2.9855, -0.0], [0.0, 0.0, 4.149471], [2.9855, 2.9855, 4.149471], [3.046002, -0.265166, 2.074736], [-0.060502, 2.720334, 2.074736], [2.924998, 0.265166, 6.224207], [0.060502, 3.250666, 6.224207]]}}], "superlattice": {"thicknesses_A": {"BiYO₃": 23.1, "LaLuO₃": 27.0}, "atoms_held": [1, 3, 6, 8, 11, 14, 17, 20, 23, 26, 29, 31, 34, 36, 39, 42, 45, 48, 51, 53, 56, 59, 63, 66, 70, 73, 76, 79, 82, 85, 89, 92, 95, 98, 102, 105, 108, 111, 115, 118], "structure_before_relaxing_A": {"symbols": ["O", "O", "O", "O", "O", "O", "O", "O", "O", "O", "O", "O", "O", "O", "O", "O", "O", "O", "O", "O", "O", "O", "O", "O", "O", "O", "O", "O", "O", "O", "O", "O", "O", "Y", "Y", "Y", "Y", "Y", "Y", "Y", "Y", "Y", "Y", "Y", "Bi", "Bi", "Bi", "Bi", "Bi", "Bi", "Bi", "Bi", "Bi", "Bi", "Bi", "O", "O", "O", "O", "O", "O", "O", "O", "O", "O", "O", "O", "O", "O", "O", "O", "O", "O", "O", "O", "O", "O", "O", "O", "O", "O", "O", "O", "O", "O", "O", "O", "O", "O", "O", "O", "O", "O", "O", "Lu", "Lu", "Lu", "Lu", "Lu", "Lu", "Lu", "Lu", "Lu", "Lu", "Lu", "Lu", "Lu", "La", "La", "La", "La", "La", "La", "La", "La", "La", "La", "La", "La", "La"], "cell": [[5.971, 0.0, 0.0], [0.0, 5.971, 0.0], [0.0, 0.0, 50.06175]], "positions": [[1.019842, 1.92254, 49.490355], [1.019842, 1.92254, 7.825036], [1.019842, 1.92254, 16.221467], [4.005342, 1.06296, 8.967825], [4.005342, 1.06296, 17.364256], [1.965658, 4.90804, 49.490355], [1.965658, 4.90804, 7.825036], [1.965658, 4.90804, 16.221467], [4.951158, 4.04846, 8.967825], [4.951158, 4.04846, 17.364256], [0.890955, 0.273739, 2.099108], [0.890955, 0.273739, 10.495539], [0.890955, 0.273739, 18.89197], [2.094545, 3.259239, 2.099108], [2.094545, 3.259239, 10.495539], [2.094545, 3.259239, 18.89197], [1.019842, 1.92254, 4.76961], [1.019842, 1.92254, 13.166041], [1.019842, 1.92254, 21.562472], [4.005342, 1.06296, 3.626821], [4.005342, 1.06296, 12.023252], [4.005342, 1.06296, 20.419683], [1.965658, 4.90804, 4.76961], [1.965658, 4.90804, 13.166041], [1.965658, 4.90804, 21.562472], [4.951158, 4.04846, 3.626821], [4.951158, 4.04846, 12.023252], [4.951158, 4.04846, 20.419683], [5.080045, 5.697261, 6.297323], [5.080045, 5.697261, 14.693754], [3.876455, 2.711761, 6.297323], [3.876455, 2.711761, 14.693754], [3.876455, 2.711761, 23.090185], [-0.0, 0.0, 0.0], [-0.0, 0.0, 8.396431], [-0.0, 0.0, 16.792862], [2.9855, 2.9855, 8.396431], [2.9855, 2.9855, 16.792862], [-0.0, 0.0, 4.198215], [-0.0, 0.0, 12.594646], [-0.0, 0.0, 20.991077], [2.9855, 2.9855, 4.198215], [2.9855, 2.9855, 12.594646], [2.9855, 2.9855, 20.991077], [3.038059, 5.782984, 2.099108], [3.038059, 5.782984, 10.495539], [3.038059, 5.782984, 18.89197], [5.918441, 2.797484, 2.099108], [5.918441, 2.797484, 10.495539], [5.918441, 2.797484, 18.89197], [2.932941, 0.188016, 6.297323], [2.932941, 0.188016, 14.693754], [0.052559, 3.173516, 6.297323], [0.052559, 3.173516, 14.693754], [0.052559, 3.173516, 23.090185], [1.169244, 1.822919, 24.64885], [1.169244, 1.822919, 32.947793], [1.169244, 1.822919, 41.246736], [4.154744, 1.162581, 25.680991], [4.154744, 1.162581, 33.979934], [4.154744, 1.162581, 42.278877], [4.154744, 1.162581, 0.51607], [1.816256, 4.808419, 24.64885], [1.816256, 4.808419, 32.947793], [1.816256, 4.808419, 41.246736], [4.801756, 4.148081, 25.680991], [4.801756, 4.148081, 33.979934], [4.801756, 4.148081, 42.278877], [4.801756, 4.148081, 0.51607], [0.720239, 0.303647, 27.239657], [0.720239, 0.303647, 35.5386], [0.720239, 0.303647, 43.837543], [2.265261, 3.289147, 27.239657], [2.265261, 3.289147, 35.5386], [2.265261, 3.289147, 43.837543], [1.169244, 1.822919, 29.830463], [1.169244, 1.822919, 38.129406], [1.169244, 1.822919, 46.428349], [4.154744, 1.162581, 28.798322], [4.154744, 1.162581, 37.097265], [4.154744, 1.162581, 45.396208], [1.816256, 4.808419, 29.830463], [1.816256, 4.808419, 38.129406], [1.816256, 4.808419, 46.428349], [4.801756, 4.148081, 28.798322], [4.801756, 4.148081, 37.097265], [4.801756, 4.148081, 45.396208], [5.250761, 5.667353, 23.090185], [5.250761, 5.667353, 31.389128], [5.250761, 5.667353, 39.688071], [5.250761, 5.667353, 47.987014], [3.705739, 2.681853, 31.389128], [3.705739, 2.681853, 39.688071], [3.705739, 2.681853, 47.987014], [-0.0, 0.0, 25.164921], [-0.0, 0.0, 33.463864], [-0.0, 0.0, 41.762807], [2.9855, 2.9855, 25.164921], [2.9855, 2.9855, 33.463864], [2.9855, 2.9855, 41.762807], [2.9855, 2.9855, 0.0], [-0.0, 0.0, 29.314392], [-0.0, 0.0, 37.613335], [-0.0, 0.0, 45.912278], [2.9855, 2.9855, 29.314392], [2.9855, 2.9855, 37.613335], [2.9855, 2.9855, 45.912278], [3.046002, 5.705834, 27.239657], [3.046002, 5.705834, 35.5386], [3.046002, 5.705834, 43.837543], [5.910498, 2.720334, 27.239657], [5.910498, 2.720334, 35.5386], [5.910498, 2.720334, 43.837543], [2.924998, 0.265166, 23.090185], [2.924998, 0.265166, 31.389128], [2.924998, 0.265166, 39.688071], [2.924998, 0.265166, 47.987014], [0.060502, 3.250666, 31.389128], [0.060502, 3.250666, 39.688071], [0.060502, 3.250666, 47.987014]]}, "structure_after_relaxing_A": {"symbols": ["O", "O", "O", "O", "O", "O", "O", "O", "O", "O", "O", "O", "O", "O", "O", "O", "O", "O", "O", "O", "O", "O", "O", "O", "O", "O", "O", "O", "O", "O", "O", "O", "O", "Y", "Y", "Y", "Y", "Y", "Y", "Y", "Y", "Y", "Y", "Y", "Bi", "Bi", "Bi", "Bi", "Bi", "Bi", "Bi", "Bi", "Bi", "Bi", "Bi", "O", "O", "O", "O", "O", "O", "O", "O", "O", "O", "O", "O", "O", "O", "O", "O", "O", "O", "O", "O", "O", "O", "O", "O", "O", "O", "O", "O", "O", "O", "O", "O", "O", "O", "O", "O", "O", "O", "O", "Lu", "Lu", "Lu", "Lu", "Lu", "Lu", "Lu", "Lu", "Lu", "Lu", "Lu", "Lu", "Lu", "La", "La", "La", "La", "La", "La", "La", "La", "La", "La", "La", "La", "La"], "cell": [[5.971, 0.0, 0.0], [0.0, 5.971, 0.0], [0.0, 0.0, 50.06175]], "positions": [[1.225647, 1.777727, 49.44505], [1.019842, 1.92254, 7.825036], [1.024974, 1.920917, 16.217782], [4.005342, 1.06296, 8.967825], [4.022411, 1.077873, 17.399824], [1.778828, 4.739702, 49.44986], [1.965658, 4.90804, 7.825036], [1.966297, 4.90617, 16.21359], [4.951158, 4.04846, 8.967825], [4.968491, 4.042037, 17.351217], [0.902701, 0.269925, 2.131752], [0.890955, 0.273739, 10.495539], [0.905336, 0.296097, 18.883971], [2.093177, 3.254308, 2.09701], [2.094545, 3.259239, 10.495539], [2.086511, 3.247595, 18.87489], [1.027278, 1.920139, 4.780584], [1.019842, 1.92254, 13.166041], [1.148601, 1.837331, 21.683569], [4.008219, 1.069206, 3.594542], [4.005342, 1.06296, 12.023252], [3.962592, 1.025427, 20.50666], [1.962582, 4.902425, 4.779547], [1.965658, 4.90804, 13.166041], [1.907536, 4.861351, 21.554281], [4.958249, 4.05255, 3.594748], [4.951158, 4.04846, 12.023252], [4.97284, 4.017629, 20.426095], [5.075392, 5.697503, 6.296031], [5.080045, 5.697261, 14.693754], [3.879802, 2.711084, 6.290238], [3.876455, 2.711761, 14.693754], [3.824192, 2.668304, 23.08717], [0.018136, 0.018724, 0.019087], [0.0, 0.0, 8.396431], [0.00731, 0.000402, 16.794492], [2.9855, 2.9855, 8.396431], [2.987551, 2.990287, 16.791563], [5.6e-05, 0.005345, 4.200794], [0.0, 0.0, 12.594646], [0.027837, -0.031461, 21.013003], [2.984766, 2.988274, 4.187584], [2.9855, 2.9855, 12.594646], [2.985282, 3.031116, 20.973807], [3.034012, 5.79391, 2.074411], [3.038059, 5.782984, 10.495539], [3.039036, 5.803764, 18.925999], [5.917625, 2.813836, 2.072348], [5.918441, 2.797484, 10.495539], [5.918634, 2.789996, 18.868505], [2.927765, 0.187715, 6.29877], [2.932941, 0.188016, 14.693754], [0.057078, 3.173166, 6.299052], [0.052559, 3.173516, 14.693754], [0.083162, 3.101934, 23.122416], [1.118659, 1.889624, 24.645604], [1.169244, 1.822919, 32.947793], [1.164245, 1.827807, 41.25225], [4.165338, 1.192465, 25.685601], [4.154744, 1.162581, 33.979934], [4.138428, 1.148785, 42.270652], [3.939771, 1.021993, 0.476182], [1.936462, 4.925636, 24.801961], [1.816256, 4.808419, 32.947793], [1.819672, 4.812994, 41.252426], [4.775287, 4.190948, 25.762082], [4.801756, 4.148081, 33.979934], [4.81589, 4.134541, 42.270623], [4.956624, 3.982633, 0.478548], [0.706671, 0.32346, 27.236029], [0.720239, 0.303647, 35.5386], [0.703257, 0.305658, 43.833669], [2.278196, 3.258431, 27.242893], [2.265261, 3.289147, 35.5386], [2.279681, 3.290862, 43.836402], [1.174334, 1.822764, 29.831906], [1.169244, 1.822919, 38.129406], [1.172165, 1.82727, 46.396652], [4.16723, 1.166556, 28.802079], [4.154744, 1.162581, 37.097265], [4.141474, 1.161875, 45.406543], [1.831679, 4.817136, 29.814458], [1.816256, 4.808419, 38.129406], [1.806849, 4.81321, 46.396665], [4.826587, 4.128924, 28.838539], [4.801756, 4.148081, 37.097265], [4.810262, 4.145043, 45.405617], [5.235795, 5.779917, 23.091976], [5.255137, 5.670787, 31.391495], [5.250761, 5.667353, 39.688071], [5.237111, 5.675402, 47.991766], [3.705484, 2.678423, 31.394017], [3.705739, 2.681853, 39.688071], [3.707375, 2.691031, 48.009627], [-0.009752, -0.042311, 25.16474], [0.0, 0.0, 33.463864], [-0.007409, 0.000241, 41.759527], [3.018571, 3.024606, 25.193388], [2.9855, 2.9855, 33.463864], [2.990867, 2.985636, 41.760615], [2.948011, 2.999107, 0.003912], [0.000915, -0.003816, 29.319477], [0.0, 0.0, 37.613335], [-0.013484, 0.007023, 45.908313], [2.993435, 2.986558, 29.320922], [2.9855, 2.9855, 37.613335], [2.993836, 2.993885, 45.915088], [3.031579, 5.719279, 27.236785], [3.046002, 5.705834, 35.5386], [3.026357, 5.71307, 43.838831], [5.91128, 2.703961, 27.268156], [5.910498, 2.720334, 35.5386], [5.926624, 2.727621, 43.837708], [2.956713, 0.282561, 23.140459], [2.925916, 0.266059, 31.391142], [2.924998, 0.265166, 39.688071], [2.902345, 0.285009, 47.964894], [0.056495, 3.24822, 31.387225], [0.060502, 3.250666, 39.688071], [0.073295, 3.267492, 47.962289]]}}, "run_times": ["r²SCAN relaxation of a strained layer in the DFT code, 4 runs (20 atoms): 31 to 175 s each on 16 vCPUs (AMD EPYC, Intel Xeon).", "r²SCAN bands and permittivity of a strained layer in the DFT code, 2 runs (20 atoms): 84 to 255 s each on 16 vCPUs (AMD EPYC, Intel Xeon).", "r²SCAN, HSE06, dielectric-dependent hybrid and spin–orbit levels of a strained layer in the DFT code, 2 runs (20 atoms): 444 to 575 s each on 16 vCPUs (Intel Xeon).", "r²SCAN relaxation of the superlattice (120 atoms): 350 s on 16 vCPUs (AMD EPYC)."]}